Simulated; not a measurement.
{"formula": "La2MnPd3Sb4", "space_group": "P-4m2", "property": "Bader charges", "method": {"name": "r²SCAN, with Bader's analysis of the density", "program": "our DFT code", "known_error": "In our tests on over 100 crystals, our DFT code's and VASP's mean charges of an element differed by 0.01 e in the median, and by about 0.3 e at most, in perchlorates, where our DFT code's match a calculation with all the electrons."}, "notes": ["Sites are numbered by element in the order of the structure's list, and are given only where an element's atoms differ by 0.05 e or more.", "A Bader charge is not an oxidation state: in a salt it's usually smaller, and in an alloy it also counts how the atoms share the space.", "Our own script averages the atoms' charges, and gives any maximum of the density on a bond between two like atoms of a non-metal or metalloid to those atoms.", "Electrons between the atoms, as in an electride, count as an atom's unless the density has a maximum there.", "The values leave out spin–orbit coupling.", "The remaining notes are on the crystal's structure and ground state.", "r²SCAN can give a metal moments that are too large, or that the real one lacks, and can choose the wrong order."], "values": {"mean_charges_e": {"La": 1.61, "Mn": 0.62, "Pd": -0.76, "Sb": -0.39}, "charges_of_unlike_sites_e": {"Pd1": -0.68, "Pd2": -0.79, "Sb1": -0.05, "Sb2": -0.04, "Sb3": -0.74}, "mean_basin_volumes_Å3": {"La": 23.7, "Mn": 15.0, "Pd": 21.7, "Sb": 26.2}}, "structure": {"cell": {"a": 4.538, "c": 11.269}, "sites": [["La", "2g", 0, 0.5, 0.2489], ["Mn", "1a", 0, 0, 0], ["Pd", "1b", 0.5, 0.5, 0], ["Pd", "2g", 0, 0.5, 0.6325], ["Sb", "1c", 0.5, 0.5, 0.5], ["Sb", "1d", 0, 0, 0.5], ["Sb", "2g", 0, 0.5, 0.8648]], "relaxed_in": "r²SCAN", "starting_structure": "a calculated one from the Alexandria database"}, "ground_state": {"method": "r²SCAN", "program": "our DFT code", "energy_above_hull_meV_per_atom": 48, "magnetic_order": "antiferromagnetic"}, "run_times": {"this_property": ["Our DFT code, r²SCAN single point with Bader charges (20 atoms, 192 k-points, spin-polarised): 36 s on 16 vCPUs (AMD EPYC)."]}}